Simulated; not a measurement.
{"formula": "ZnSc4N2S", "space_group": "P-6m2", "property": "plasma frequency and Fermi velocity", "method": {"name": "r²SCAN", "program": "The DFT code and BoltzTraP2 26.3.1", "known_error": "In our tests on 28 metals, its plasma frequencies missed the measured ones by 13% in the median and were mostly too high, most of all in the magnets Fe and FeSn, at 1.7 and 2.6 times the measured."}, "notes": ["BoltzTraP2 interpolated the bands from 882 irreducible k-points. The sums over the Fermi surface are at 300 K, without spin–orbit coupling. The plasma frequency is Drude's, unscreened. All electrons are taken to have one mean free path λ, which isn't calculated. Correlations that make electrons heavier are left out."], "structure": {"cell": {"a": 3.3, "c": 12.816}, "sites": [["Zn", "1a", 0, 0, 0], ["Sc", "2g", 0, 0, 0.3618], ["Sc", "2h", "1/3", "2/3", 0.1727], ["N", "2i", "2/3", "1/3", 0.2719], ["S", "1d", "1/3", "2/3", 0.5]], "relaxed_in": "r²SCAN", "starting_structure": "a calculated one from the Open Quantum Materials Database"}, "values": {"plasma_frequency_eV": 2.85, "rms_fermi_velocity_1e5_m_per_s": 2.96, "resistivity_times_mean_free_path_1e-16_ohm_m2": 20.5, "lowest_plasma_frequency_eV": 1.41, "highest_plasma_frequency_eV": 3.35, "resistivity_times_mean_free_path_along_best_axis_1e-16_ohm_m2": 15.7, "resistivity_times_mean_free_path_along_worst_axis_1e-16_ohm_m2": 53.5}, "ground_state": {"method": "r²SCAN", "program": "dft", "energy_above_hull_meV_per_atom": 107, "magnetic_order": "none"}, "notes_on_the_results": {"notes": ["The plasma frequency is 3.35 eV in the ab plane and 1.41 along c, with a root mean square of 2.85. On their own k-mesh, these sums have 0.54 states per eV and atom at the Fermi level.", "The resistivity times λ is 15.7 × 10⁻¹⁶ Ω m² in the ab plane and 53.5 along c, with a harmonic mean of 20.5."]}, "run_times": {"this_property": ["r²SCAN single point with band energies, 2 runs (8 atoms, 432 k-points): 15 s (bands at 72 k-points) and 28 s (bands at 132 k-points) on 4 vCPUs (Intel Xeon).", "r²SCAN single point with band energies, 5 runs (8 atoms, 432 k-points): from 12 s to 22 s (both of those: bands at 320 k-points) on 16 vCPUs (Intel Xeon), summing to 86 s.", "BoltzTraP2, band interpolation and Boltzmann transport, 4 runs (8 atoms, 4 bands): from 3 s (72 irreducible k-points) to 8 s (882 irreducible k-points) on 4 vCPUs (Intel Xeon), summing to 20 s.", "Together these used 27 vCPU-minutes."]}}